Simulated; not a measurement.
{"formula": "Hg4Te3S", "space_group": "P-4m2", "property": "vacancy", "of": {"defect": "Te vacancy", "charge": 0}, "method": {"name": "r²SCAN+rVV10 supercell, relaxed in a fixed cell", "program": "dft", "known_error": "In 25 pure metals the vacancy's energy was 0.3 eV from the measured one on average and up to 1.1 eV off; no alloy or metallic compound was checked, and of magnetic compounds only two oxides, whose O vacancies were 0.3 and 0.9 eV too high."}, "notes": ["An element's sites are numbered in the order in which the structure lists them.", "The values leave out spin–orbit coupling."], "caution": "The crystal's structure or ground state is in some doubt; see the notes after the results.", "structure": {"cell": {"a": 4.521, "c": 12.639}, "sites": [["Hg", "2g", 0, 0.5, 0.1328], ["Hg", "2g", 0, 0.5, 0.6036], ["Te", "1a", 0, 0, 0], ["Te", "2f", 0.5, 0.5, 0.2648], ["S", "1d", 0, 0, 0.5]], "relaxed_in": "r²SCAN+rVV10", "starting_structure": "a calculated one, made by putting other elements into a structure from the Materials Project or the Crystallography Open Database and relaxing it with the learned potential PET-OMat"}, "values": {"formation_energy_with_its_atom_put_in_its_element_eV": null, "element_as": null, "change_of_net_moment_muB": null}, "ground_state": {"method": "r²SCAN+rVV10", "program": "dft", "energy_above_hull_meV_per_atom": 30, "magnetic_order": "none"}, "notes_on_the_results": {"notes": ["Its energy isn't settled. Of the 29 atoms over 5.3 Å away, it moves 5 by more than the 0.5 Å that is allowed. The largest such move is Hg's 1.25 Å, so the supercell may be too small for it, or the crystal unstable. In a supercell of 48 atoms that repeats every 10.1 Å, the calculation gave 1.10 eV for the vacancy on Te2, against trigonal Te (space group P3_121). A lone vacancy's energy in this crystal may be very different, so nothing here counts as a value. A learned potential (PET-OMat) gave DFT its first guess.", "The remaining notes are on the crystal's structure and ground state.", "The ground state's bands, in r²SCAN+rVV10, touch or overlap only slightly, and that functional can close a real gap."]}, "run_times": {"this_property": ["The learned potential PET-OMat, relaxations of a supercell with a vacancy (47 atoms, 2 defect positions): 69 s on 16 vCPUs (AMD EPYC).", "r²SCAN+rVV10 relaxation in a fixed cell, 5 runs (12 k-points): from 3.1 min (47 atoms, 9 steps) to 6.0 min (47 atoms, 19 steps) on 16 vCPUs (Intel Xeon), summing to 22 min.", "r²SCAN+rVV10 single point (8 atoms, 600 k-points): 46 s on 16 vCPUs (AMD EPYC).", "r²SCAN+rVV10 single point, 3 runs: from 31 s (8 atoms, 72 k-points) to 6.9 min (47 atoms, 12 k-points) on 4 vCPUs, summing to 9.1 min.", "r²SCAN+rVV10 relaxation in a fixed cell (47 atoms, 12 k-points, 30 steps): 29 min on 16 vCPUs (AMD EPYC).", "r²SCAN+rVV10 relaxation in a fixed cell (47 atoms, 12 k-points, 21 steps): 12 s on one H100 GPU.", "r²SCAN+rVV10 single point, 3 runs (100 k-points): from 5.0 min (48 atoms) to 7.0 min (47 atoms) on 16 vCPUs (Intel Xeon), summing to 18 min.", "Together these used 19 vCPU-hours and 12 s of an H100.", "Its runs, timed or not, include those on the perfect crystal, but not any shared ones behind its element's energy."]}}